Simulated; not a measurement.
{"reaction": "ReF6 + NH3 → ReF5(NH2) + HF", "what": "Exchange of F in rhenium hexafluoride with NH3, in the gas", "ligands": {"NH2": "amido"}, "about": "Each species is calculated as one uncharged molecule in vacuum, in its lowest form found, whatever its form in a real solid, liquid or vapour. Molecules are chosen to fill series, and some have never been made.", "series": ["Exchange of F in MF6 with NH3, in the gas"], "method": {"program": "The DFT code, in Gaussian basis sets, with all electrons and scalar relativity (X2C).", "structures": "Shapes, conformers and spins were searched with the learned potential OrbMol-v2. The lowest few of each spin were then relaxed in PBE0-D3(BJ), which also gave the harmonic vibrations. That used x2c-TZVPPall on C and H, and the energies' basis on other atoms.", "energies": "Single points on those structures, each with a search for lower electronic states, in x2c-TZVPPall (quadruple zeta from K on) with added diffuse functions, and with no counterpoise correction. Open shells are unrestricted, and so is a singlet where that lowers it. Each species has the spin that is lowest in ωB97M-V, which is the main method. ωB97M(2) is a double hybrid. Its second-order term can fail badly for a partly filled d shell, above all in the first row.", "CCSD(T)": "On restricted Hartree–Fock orbitals, in x2c-TZVPPall, plus MP2's change on going to x2c-QZVPPall with added diffuse functions. Hf to Hg instead have cc-pwCVTZ-PP and cc-pwCVQZ-PP, with core potentials. The valence is correlated, with any shells just under it, and the rest is frozen. It isn't extrapolated to a complete basis.", "thermal_terms": "An ideal gas at 1 bar, of rigid rotors with PBE0-D3(BJ)'s unscaled harmonic vibrations. The entropy of modes under about 100 cm⁻¹ is damped by Grimme's formula. Only one conformer counts, so entropies and free energies of floppy molecules are rough. All the methods share these terms, and the spin–orbit shift.", "charges_and_bond_orders": "Intrinsic charges and spin populations come from the DFT code's own form of intrinsic atomic orbitals, and bond orders are Wiberg–Mayer indices in similar orbitals.", "spin_orbit_coupling": "Its shift is that of self-consistent two-component PBE0, in a triple-zeta basis with spin–orbit core potentials on heavy atoms. A light degenerate radical has its first-order lowering instead, and a free F, Cl or Br atom has its hydride's shift plus that lowering (an atom's from the DFT code's built-in PBE atom)."}, "check_against_measurements": "This reaction counts as unchecked, as the check had too few cases like it. On 30 measured exchange enthalpies (nearly all the mean, per ligand, of replacing all of a centre's halides, methyls or hydrides with HF or water), ωB97M-V is off by a mean of 5 kJ/mol (11%), and passes the marks that were set beforehand.", "check_of_the_search": "Of 139 random reactions that were searched again, with 2.5 times the effort and other random starts, 0 of 263 species and 2 of 32 saddles came out over 4 kJ/mol lower. The largest fall in a barrier was 41 kJ/mol (13%). The reaction enthalpies moved by a mean of 0.1 kJ/mol (0.04%). That leaves out 1 whose repeat hadn't ended.", "doubts": ["Some of these results are doubtful; see the notes after them."], "products_less_reactants": {"enthalpy_at_298_K_kJ_per_mol": {"ωB97M-V": -17.9, "PBE0-D3(BJ)": -23.0, "r²SCAN-D4": -7.8, "ωB97M(2)": -20.9, "CCSD(T)": -36.4}, "agreement": "The 5 values agree on its sign. They span 29 kJ/mol, or 160% of ωB97M-V's.", "its_parts_kJ_per_mol": {"ωB97M-V electronic energy": -25.8, "spin–orbit shift": 8.3, "PBE0-D3(BJ) zero-point energy": 0.7, "heating to 298 K": -1.1}, "PBE0-D3(BJ)_entropy_at_298_K_J_per_mol_K": -4, "ωB97M-V_Gibbs_energy_at_1_bar_kJ_per_mol": {"298 K": -17, "500 K": -16, "700 K": -16}, "D3(BJ)_dispersion's_part_of_PBE0's_value_kJ_per_mol": -3.2}, "barrier": {"path": "One step, in the reactant's spin, in which one molecule of the co-reactant binds to the centre, and passes a hydrogen to the leaving ligand's donor atom. No other mechanism was searched, and one may be faster. Any complex of the two reactants isn't calculated here. Where a Lewis acid meets a base such as NH3 or H2O, the barrier from their complex can be higher by 100 kJ/mol or more.", "search": "It's the lowest found in 16 tries with the learned potential OrbMol-v2, refined in PBE0-D3(BJ). It was followed downhill to both sides in PBE0-D3(BJ) too.", "check_against_measurements": "This kind of step is unchecked, as the check had no such case. A check on 9 measured activation energies (of β-hydride elimination from alkyls of B, Al and Ga, and of the decay of SiH4, Si2H6 and GeH4) missed its marks, as only 5 gave a saddle in PBE0. With ωB97M-V added for such saddles, 9 of the same cases give one, and ωB97M-V is off by a mean of 10 kJ/mol (6.3%), and most on Si2H6, whose saddle lies under its products. Its changes between like molecules are 83% off, and too few are clear for a verdict.", "from_the_separate_reactants_to_the_saddle_without_tunnelling": {"enthalpy_at_298_K_kJ_per_mol": {"ωB97M-V": 63.2, "PBE0-D3(BJ)": 60.4, "r²SCAN-D4": 62.3, "ωB97M(2)": 67.4, "CCSD(T)": 67.2}, "agreement": "The 5 values agree on its sign. They span 7 kJ/mol, or 11% of ωB97M-V's.", "its_parts_kJ_per_mol": {"ωB97M-V electronic energy": 53.7, "spin–orbit shift": 10.9, "PBE0-D3(BJ) zero-point energy": 6.6, "heating to 298 K": -7.9}, "PBE0-D3(BJ)_entropy_at_298_K_J_per_mol_K": -153, "ωB97M-V_Gibbs_energy_at_1_bar_kJ_per_mol": {"298 K": 109, "500 K": 141, "700 K": 173}, "D3(BJ)_dispersion's_part_of_PBE0's_value_kJ_per_mol": -8.1}, "saddle_in_PBE0-D3(BJ)": {"imaginary_wavenumber_cm⁻¹": 406, "breaking": [{"bond": "N–H", "length_Å": 1.392, "order": 0.34}, {"bond": "Re–F", "length_Å": 2.324, "order": 0.23}], "forming": [{"bond": "F–H", "length_Å": 1.049, "order": 0.45}, {"bond": "Re–N", "length_Å": 2.031, "order": 0.76}], "moving_hydrogen's_intrinsic_charge_e": 0.42, "centre's_intrinsic_charge_e": 2.37, "atoms_Å": "Re 0.000 0.000 0.000; F -0.942 -1.458 -0.590; F 1.474 -0.976 -0.509; F 1.778 1.477 -0.246; F -1.489 -0.096 1.106; F 0.903 -0.050 1.605; F -0.162 0.576 -1.749; N -0.395 1.972 0.278; H 0.970 2.087 0.030; H -0.963 2.363 -0.464; H -0.800 2.163 1.186"}}, "rates": {"method": "Transition-state theory for this one path, with no tunnelling or recrossing, for a free precursor molecule in 100 Pa of the co-reactant. It's capped where the step or its reverse would outrun the collisions of hard spheres 5 Å across. Where the two bind by over about 90 kJ/mol, most of the precursor can be held as their complex, and reacts more slowly than this. It's the forward rate alone, in the high-pressure limit, so a small molecule at a reactor's pressure can be far slower, and a surface far faster. The rates aren't checked against measurements, and an error of 10 kJ/mol changes one 8-fold at 300 °C. The methods share their entropies, whose error can be tenfold too, and isn't in the spread.", "200 °C": {"log10_of_the_rate_per_s": {"ωB97M-V": -5.1, "PBE0-D3(BJ)": -4.8, "r²SCAN-D4": -5.0, "ωB97M(2)": -5.5, "CCSD(T)": -5.5}, "spread_across_methods_in_powers_of_ten": 0.8, "in_ωB97M-V": {"set_by": "the saddle", "ΔH_kJ_per_mol": 62, "log10_of_the_prefactor_of_exp(−ΔH/RT)_per_s": 1.8}}, "300 °C": {"log10_of_the_rate_per_s": {"ωB97M-V": -3.8, "PBE0-D3(BJ)": -3.5, "r²SCAN-D4": -3.7, "ωB97M(2)": -4.2, "CCSD(T)": -4.2}, "spread_across_methods_in_powers_of_ten": 0.6, "in_ωB97M-V": {"set_by": "the saddle", "ΔH_kJ_per_mol": 62, "log10_of_the_prefactor_of_exp(−ΔH/RT)_per_s": 1.9}}, "400 °C": {"log10_of_the_rate_per_s": {"ωB97M-V": -2.9, "PBE0-D3(BJ)": -2.7, "r²SCAN-D4": -2.8, "ωB97M(2)": -3.2, "CCSD(T)": -3.2}, "spread_across_methods_in_powers_of_ten": 0.5, "in_ωB97M-V": {"set_by": "the saddle", "ΔH_kJ_per_mol": 63, "log10_of_the_prefactor_of_exp(−ΔH/RT)_per_s": 2.0}}}, "species": [{"species": "ReF6", "name": "rhenium hexafluoride", "formula": "F6Re", "spin": "doublet", "⟨S²⟩_in_ωB97M-V": 0.752, "starts_relaxed": {"by the learned potential": 16, "by DFT, until clearly higher": 5}, "in_PBE0-D3(BJ)": {"bonds_to_the_centre": [{"ligand": "F", "count": 6, "distances_Å": {"Re–F": 1.828}, "bond_order": 0.79, "relaxed_force_constant_N_per_m": 263, "ligand's_intrinsic_charge_e": -0.41}], "angles_degrees": {"F–Re–F": [88, 92, 180]}, "centre's_charge_e": {"intrinsic": 2.47, "Bader": 3.33}, "centre's_intrinsic_spin_population": 0.77, "dipole_moment_D": 0.0, "highest_filled_level_eV": -8.78, "orbital_gap_eV": 2.84, "zero_point_energy_kJ_per_mol": 34.8, "entropy_at_298_K_J_per_mol_K": 370, "strongest_harmonic_infrared_bands_[cm⁻¹,km/mol]": [[154, 14], [262, 24], [276, 39], [716, 248], [731, 510]], "atoms_Å": "Re 0.000 0.000 0.000; F -1.253 -1.287 -0.339; F 1.239 -0.848 -1.042; F 1.253 1.287 0.339; F -1.240 0.847 1.042; F 0.576 -1.017 1.405; F -0.576 1.016 -1.406"}}, {"species": "NH3", "name": "ammonia", "formula": "H3N", "smiles": "N", "spin": "singlet"}, {"species": "ReF5(NH2)", "name": "amidopentafluororhenium", "formula": "H2F5NRe", "spin": "doublet", "⟨S²⟩_in_ωB97M-V": 0.761, "starts_relaxed": {"by the learned potential": 24, "by DFT, until clearly higher": 1}, "in_PBE0-D3(BJ)": {"bonds_to_the_centre": [{"ligand": "F", "count": 2, "distances_Å": {"Re–F": 1.825}, "bond_order": 0.77, "relaxed_force_constant_N_per_m": 488, "ligand's_intrinsic_charge_e": -0.42}, {"ligand": "F", "count": 1, "distances_Å": {"Re–F": 1.882}, "bond_order": 0.63, "relaxed_force_constant_N_per_m": 427, "ligand's_intrinsic_charge_e": -0.5}, {"ligand": "F", "count": 2, "distances_Å": {"Re–F": 1.851}, "bond_order": 0.74, "relaxed_force_constant_N_per_m": 474, "ligand's_intrinsic_charge_e": -0.46}, {"ligand": "NH2", "count": 1, "distances_Å": {"Re–N": 1.883}, "bond_order": 1.17, "relaxed_force_constant_N_per_m": 484, "ligand's_intrinsic_charge_e": -0.07}], "angles_degrees": {"F–Re–F": [85, 90, 92, 170, 176], "F–Re–N": [88, 95, 180]}, "centre's_charge_e": {"intrinsic": 2.32, "Bader": 3.17}, "centre's_intrinsic_spin_population": 0.85, "dipole_moment_D": 4.98, "highest_filled_level_eV": -8.21, "orbital_gap_eV": 3.2, "zero_point_energy_kJ_per_mol": 101.3, "entropy_at_298_K_J_per_mol_K": 384, "strongest_harmonic_infrared_bands_[cm⁻¹,km/mol]": [[682, 201], [698, 91], [719, 96], [754, 297], [3527, 102]], "atoms_Å": "Re 0.000 0.000 0.000; F -1.439 -0.293 -1.084; F -1.252 0.779 1.170; F 1.225 0.427 1.284; F -0.230 -1.670 0.765; F 0.317 1.618 -0.843; N 1.253 -0.781 -1.169; H 1.751 -0.263 -1.882; H 1.502 -1.762 -1.149"}}, {"species": "HF", "name": "hydrogen fluoride", "formula": "HF", "smiles": "F", "spin": "singlet"}], "notes_on_the_results": {"doubts": ["ReF6 has a degenerate ground state, whose spin–orbit lowering (about 17 kJ/mol to first order) is treated only roughly, and may be missed in part or wholly. Every method shares that error."]}, "run_times": ["search over shapes, conformers and spins, with the learned potential OrbMol-v2, 4 runs (2 to 9 atoms): 10 to 69 s each on 4 vCPUs (AMD EPYC).", "PBE0-D3(BJ) relaxations and vibrations, in the DFT code, 4 runs (2 to 9 atoms): 4 to 3,116 s each on 4 vCPUs (AMD EPYC).", "single points in four functionals, with PBE0's charges and bond orders, in the DFT code, 4 runs (2 to 9 atoms): 9 to 361 s each on 4 vCPUs (AMD EPYC).", "PBE0 single points without and with spin–orbit coupling, in the DFT code, 5 runs (2 to 11 atoms): 3 to 111 s each on 4 vCPUs (AMD EPYC).", "CCSD(T) in a triple-zeta basis, and MP2 in a quadruple-zeta one, in the DFT code, 2 runs (7 to 9 atoms): 1,926 to 2,164 s each on 16 vCPUs (AMD EPYC).", "CCSD(T) in a triple-zeta basis, and MP2 in a quadruple-zeta one, in the DFT code, 2 runs (2 to 4 atoms): 3 s each on 4 vCPUs (AMD EPYC).", "search for the saddle point, with the learned potential OrbMol-v2 (11 atoms): 107 s on 4 vCPUs (AMD EPYC).", "PBE0-D3(BJ) saddle search and vibrations, in the DFT code (11 atoms): 1,389 s on 8 vCPUs (AMD EPYC).", "single points in four functionals, with PBE0's charges and bond orders, in the DFT code (11 atoms): 198 s on 8 vCPUs (AMD EPYC).", "CCSD(T) in a triple-zeta basis, and MP2 in a quadruple-zeta one, in the DFT code, in which at least one calculation stopped for want of memory (11 atoms): 184 s on 16 vCPUs (AMD EPYC).", "CCSD(T) in a triple-zeta basis, and MP2 in a quadruple-zeta one, in the DFT code (11 atoms): 1,270 s on 32 vCPUs (AMD EPYC)."]}